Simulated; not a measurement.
{"formula": "ScCo2Sn", "space_group": "P6_3/mmc", "property": "electric field gradients and quadrupole couplings", "method": {"name": "r²SCAN", "program": "dft", "known_error": "In our tests on 74 crystals, none a known magnet or with a U, 83 quadrupole couplings lay typically 10% from the measured ones, but small ones can be far off, and in four salts with nearly degenerate d orbitals Fe's Mössbauer splittings were mostly 1.6 to 3 times too large."}, "notes": ["The gradients are for atoms at rest. Vzz is the tensor's principal value of largest size. A coupling is the size of eQVzz/h, for the isotope's tabulated quadrupole moment Q (Stone, IAEA, INDC(NDS)-0833, 2021).", "Spin–orbit coupling is left out, which can move the gradients at and beside Sn. In our tests it moved some heavy elements' by next to nothing, and Bi's in Bi₂Se₃ by over half.", "The gradients are those of the magnetic state, whose order, uneven filling of the orbitals or slight distortion can give a site a gradient or an asymmetry that the structure's symmetry forbids. Where it makes a site's atoms differ, the largest is given. An NQR line leaves out the hyperfine field of that order, which would split it.", "The remaining notes are on the crystal's structure and ground state.", "r²SCAN puts the magnetic metals Cr, Fe and Co too low in energy beside many of their compounds, so one that has been made can seem unstable, most of all where that element is among its competing phases.", "r²SCAN can give a metal moments that are too large, or that the real one lacks, and can choose the wrong order."], "caution": "Some of these results are doubtful; see the notes after them.", "values": {"sites": {"Sc": {"Vzz_1e21_V_per_m2": 5.59, "asymmetry": 0.1, "Vzz_axis": "along c", "isotope": "45Sc", "quadrupole_coupling_size_MHz": 29.7, "highest_NQR_line_MHz": 6.37}, "Co": {"Vzz_1e21_V_per_m2": 1.57, "asymmetry": 0.86, "isotope": "59Co", "quadrupole_coupling_size_MHz": 16.0, "highest_NQR_line_MHz": 3.15}, "Sn": {"Vzz_1e21_V_per_m2": -6.28, "asymmetry": 0.53}}}, "structure": {"cell": {"a": 4.393, "c": 7.506}, "sites": [["Sc", "2a", 0, 0, 0], ["Co", "4f", "1/3", "2/3", 0.6003], ["Sn", "2c", "1/3", "2/3", 0.25]], "relaxed_in": "r²SCAN", "starting_structure": "a calculated one from the Open Quantum Materials Database"}, "ground_state": {"method": "r²SCAN", "program": "dft", "energy_above_hull_meV_per_atom": 58, "magnetic_order": "antiferromagnetic"}, "notes_on_the_results": {"notes": ["Among the atoms of Sc, Vzz lies along 2 different directions.", "At Co and Sn, a coarser mesh of k-points may change the gradient by up to a quarter, or by 0.04 × 10²¹ V/m² where it is small.", "Where the asymmetry is near 1, Vzz's sign and axis say little.", "The remaining notes are on the crystal's structure and ground state.", "The crystal lies 58 meV per atom above another structure of this formula, a measured one (COD 1524743) in space group Fm-3m.", "In its magnetic order, a distortion strains the crystal by up to 0.7% and shifts atoms by up to 0.03 Å, which is averaged out in the structure that is given."]}, "run_times": {"this_property": ["r²SCAN single point with electric field gradients, 2 runs (16 atoms, spin-polarised): 53 s (350 k-points) and 72 s (720 k-points) on 16 vCPUs (Intel Xeon)."]}}